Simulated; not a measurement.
{"formula": "KNa3Au2Bi2", "space_group": "Pm", "property": "effective masses", "method": {"name": "r²SCAN+rVV10 without spin–orbit coupling or phonons, as the bare bands' conductivity masses, averaged over each edge's carriers at 300 K", "program": "The DFT code and BoltzTraP2 26.3.1", "known_error": "Without spin–orbit coupling, masses in compounds of Tl, Pb, Bi, Po or At can be far off, and in our tests on two lead chalcogenides were about four times the measured ones or more."}, "notes": ["A carrier's mass is the harmonic mean over directions.", "The distance to the next band is the least at one k-point, among the states within 0.1 eV of the edge.", "Spin–orbit coupling on its heavy atoms can change the masses markedly.", "Coordinates of k are in the reciprocal axes of the conventional cell.", "The remaining notes are on the crystal's structure and ground state.", "The ground state's two gaps alone don't show whether spin–orbit coupling has inverted the bands.", "Without spin–orbit coupling, the gap in r²SCAN+rVV10 of a compound of Pb, Bi or Po can be far wider than the real one, as it is in PbTe and Bi₂Te₃.", "With spin–orbit coupling a gap in r²SCAN+rVV10 is usually too narrow, unless the bands are inverted, so it needn't be nearer the real one than the gap without."], "caution": "Some of these results are doubtful; see the notes after them.", "values": {"electron_mass_mₑ": 0.28, "electron_masses_by_direction_mₑ": {"along b": 0.13, "along c": 0.53, "normal to the bc plane": 0.85}, "electron_density_of_states_mass_mₑ": 0.39, "effective_density_of_conduction_states_at_300_K_per_cm3": 6.2e+18, "conduction_bottom_at": "Γ", "distance_to_the_next_conduction_band_eV": 0.55, "hole_mass_mₑ": 0.44, "hole_masses_by_direction_mₑ": {"along b": 0.19, "at 19° from the normal to the ab plane": 0.9, "at 19° from a": 2.1}, "hole_density_of_states_mass_mₑ": 1.6, "effective_density_of_valence_states_at_300_K_per_cm3": 5.2e+19, "valence_top_at": "zone-boundary point k = (0, 0, 0.5)", "distance_to_the_next_valence_band_eV": 0.07}, "structure": {"cell": {"a": 5.933, "b": 5.928, "c": 6.576, "beta": 103.38}, "sites": [["K", "1a", 0, 0, 0], ["Na", "1a", 0.3826, 0, 0.6667], ["Na", "1b", 0.0639, 0.5, 0.3009], ["Na", "1b", 0.6841, 0.5, 0.6203], ["Au", "2c", 0.5425, 0.2527, 0.1533], ["Bi", "1a", 0.8249, 0, 0.4637], ["Bi", "1b", 0.2512, 0.5, 0.8425]], "relaxed_in": "r²SCAN+rVV10", "starting_structure": "a calculated one from the Open Quantum Materials Database"}, "ground_state": {"method": "r²SCAN+rVV10", "program": "dft", "energy_above_hull_meV_per_atom": 18, "magnetic_order": "none"}, "notes_on_the_results": {"notes": ["HSE06 puts the valence top at zone-boundary point k = (0.5, 0, −0.5), so the holes' masses may differ from these.", "Spin–orbit coupling may invert these bands, which would make these masses false."]}, "run_times": {"this_property": ["r²SCAN+rVV10 single point with band energies, 5 runs (8 atoms, 120 k-points): from 9 s (bands at 320 k-points) to 22 s (bands at 290 k-points) on 16 vCPUs, summing to 74 s.", "BoltzTraP2, band interpolation and Boltzmann transport (8 atoms, 3 bands, 589 irreducible k-points): 5 s on 4 vCPUs (AMD EPYC).", "Together these used 20 vCPU-minutes."]}}